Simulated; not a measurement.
{"formula": "Eu5Pt2", "space_group": "C2/c", "property": "orbital make-up of the electronic states", "method": {"name": "r²SCAN, with Löwdin's projections of the states", "program": "our DFT code", "known_error": "In our tests on 61 crystals, our DFT code and VASP agreed within 0.05 eV on a centre and 1 point on a share nine times in ten, but another choice of orbitals often changes a share by 10 to 60% of itself, and typically moves a centre by 0.1 eV, or by 0.3 for an early metal's d and 0.7 for a metal's p."}, "notes": ["Our DFT code projects the states on free atoms' orbitals, made orthogonal by Löwdin's method, and our own script averages over energy, so counts and shares are approximate.", "A shell's centre is the mean energy of the middle 80% of its filled states, over all its element's atoms, and its marks are the means around their 10% and 90% points. Its count includes its share of the bonds, so a formally empty shell has one too.", "Energies are from the Fermi level, and states are counted down to −12 eV, or −17 for Eu 5d. A shell may have gaps between its marks, so its centre is a mean and needn't be a level. Weight in a distant band can pull a mark far out, and the centre too.", "Densities of states are of both spins, and are converged to about 5%, except beside narrow peaks and in dips. Those at the Fermi level are averaged over about 0.1 eV, so beside a steep edge they take in its tail.", "The rest of the states lies in shells that aren't named, such as most elements' outer s, or in no orbital, as between the atoms. Most metals' empty p shells aren't projected on, so their neighbours' counts and shares take in part of that weight.", "The d shell of Eu is wide enough to take in part of the neighbours' states, so its weight in the filled states and at the Fermi level can be too high.", "These states are calculated without spin–orbit coupling, which would split Eu 4f and Pt 5d.", "The remaining notes are on the crystal's structure and ground state.", "r²SCAN puts Eu's filled 4f levels too high, which narrows the gap of a compound of divalent Eu or closes it, and its volume can be 5% too small.", "r²SCAN can choose the wrong magnetic order in a metal."], "values": {"filled_shells": {"Eu 5d": {"electrons_per_atom": 1.5, "centre_eV": -1.95, "lower_mark_eV": -3.8, "upper_mark_eV": -0.3}, "Eu 4f": {"electrons_per_atom": 6.8, "centre_eV": -0.46, "lower_mark_eV": -0.6, "upper_mark_eV": -0.3}, "Pt 5d": {"electrons_per_atom": 9.0, "centre_eV": -3.25, "lower_mark_eV": -3.5, "upper_mark_eV": -3.0}}, "states_at_the_fermi_level_per_eV_per_atom": 0.77, "mean_states_per_eV_per_atom_in_ranges_from_the_fermi_level": {"−1.5 to 0 eV": 3.74, "−0.3 to 0 eV": 1.14, "0 to 0.3 eV": 0.74, "0 to 1.5 eV": 1.02}, "shares_at_the_fermi_level_percent": {"Eu 5d": 50, "Eu 4f": 30, "Pt 5d": 5, "the rest": 15}, "states_at_the_fermi_level_per_eV_per_atom_of_its_element": {"Eu 5d": 0.54, "Eu 4f": 0.33, "Pt 5d": 0.12}}, "structure": {"cell": {"a": 16.604, "b": 6.787, "c": 7.738, "beta": 97.31}, "sites": [["Eu", "4e", 0, 0.076, 0.25], ["Eu", "8f", 0.0906, 0.3906, 0.9201], ["Eu", "8f", 0.2182, 0.0754, 0.3198], ["Pt", "8f", 0.1092, 0.2084, 0.5803]], "relaxed_in": "r²SCAN", "starting_structure": "a calculated one from the Materials Project"}, "ground_state": {"method": "r²SCAN", "program": "our DFT code", "energy_above_hull_meV_per_atom": 0, "magnetic_order": "ferromagnetic"}, "notes_on_the_results": {"notes": ["Within 1.5 eV of the Fermi level the density of states, per eV and atom and averaged over about 0.1 eV, is highest (15.69) at −0.45 eV. It stays above half of that from −0.62 to −0.33 eV. Within 1.5 eV of the Fermi level it is lowest (0.23) at −1.45 eV."]}, "run_times": {"this_property": ["Our DFT code, r²SCAN single point with density of states (14 atoms, 180 k-points, 1,089-point k-mesh for the density of states, spin-polarised): 5.9 min on 16 vCPUs (AMD EPYC)."]}}